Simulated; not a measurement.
{"formula": "TiNb4S8", "space_group": "P6_3/mmc", "property": "phonon spectrum", "method": {"name": "harmonic phonons by finite displacements in r²SCAN", "program": "The DFT code for the forces and phonopy 4.13 for the interpolation, with our own scripts for the force constants and sums"}, "notes": ["The force constants are from frozen waves at 8 distinct wavevectors, on a superlattice that is at least 13 Å across.", "The k-mesh stands for a supercell 36 Å across, and not the 48 or more that we aim at in a metal, to keep within our limits on one calculation's memory and time.", "In its magnetic state the force constants repeat in a cell 2 times the primitive one, in which modes are counted.", "The electrons are smeared by 0.15 eV, which weakens any anomaly that comes from the Fermi surface.", "The modes are counted in a larger cell than the crystal's primitive one, and each wave holds several of the crystal's own. So Γ, the zone's boundary and a wave that doubles the cell are here the larger cell's, and no frequency counts as the crystal's value at one of those.", "The k-points can move a metal's low modes far: in our tests a denser mesh raised one by half in one metal, and made a large imaginary one real in another.", "The spectrum is that of this magnetic state, and weak moments that the real metal lacks could hide an instability.", "r²SCAN can invent an imaginary mode in a magnetic metal: in our test it gave a stable ferromagnet (hcp Co) a large one, in two programs.", "A negative frequency is an imaginary one.", "Wavevectors q are in the reciprocal axes of the conventional cell.", "The remaining notes are on the crystal's structure and ground state.", "Without a U, r²SCAN can turn an insulating sulfide or selenide with moments into a metal, as r²SCAN did GaV₄S₈ in our tests, though most such metals had no gap in HSE06 either."], "caution": "Some of these results are doubtful; see the notes after them.", "structure": {"cell": {"a": 6.681, "c": 12.318}, "sites": [["Ti", "2a", 0, 0, 0], ["Nb", "2b", 0, 0, 0.25], ["Nb", "6h", 0.4946, 0.9892, 0.25], ["S", "4f", "1/3", "2/3", 0.1214], ["S", "12k", 0.1666, 0.3332, 0.6224]], "relaxed_in": "r²SCAN", "starting_structure": "a calculated one from the Materials Project"}, "values": {"has_imaginary_modes": null, "most_imaginary_frequency_cm-1": null, "most_imaginary_at": null, "highest_frequency_cm-1": null, "dispersion_in_the_larger_cell_cm-1": null, "density_of_states": null, "mean_frequency_cm-1": null, "zero_point_energy_meV_per_atom": null, "vibrational_entropy_J_per_K_mol_atoms": null, "isochoric_heat_capacity_J_per_K_mol_atoms": null}, "ground_state": {"method": "r²SCAN", "program": "dft", "energy_above_hull_meV_per_atom": 0, "magnetic_order": "ferromagnetic"}, "notes_on_the_results": {"notes": ["Harmonic force constants are symmetric, but those from this crystal's frozen waves depart from that by up to 0.77 eV/Å², where under 0.01 is usual. So the waves' forces are unsound, perhaps because the electrons didn't keep one state as the atoms moved, and they don't show whether the crystal would distort. None of the spectrum's numbers counts as a value.", "The imaginary modes weren't calculated again with more k-points, although too few can make one where the bands are steep.", "There are imaginary modes at 5 of the 8 wavevectors that were calculated. The lowest calculated mode is 328i cm⁻¹ at q = (1/4, 0, 0). It has 89% of its kinetic energy on S and 11% on Nb, and moves the atoms mostly perpendicular to c. S moves furthest.", "At Γ the optical modes are at 316i, 30i, 65, 72, 81, 95, 98, 109, 113, 114, 126, 139, 145, 145, 147, 149, 149, 151, 151, 154, 157, 163, 164, 165, 166, 167, 168, 168, 170, 170, 172, 176, 177, 177, 178, 183, 184, 185, 186, 186, 188, 189, 193, 201, 202, 203, 203, 207, 208, 211, 214, 223, 226, 228, 241, 249, 250, 251, 254, 255, 257, 258, 259, 264, 265, 267, 272, 273, 277, 280, 281, 281, 284, 284, 285, 288, 297, 297, 298, 299, 300, 302, 303, 306, 308, 311, 311, 313, 314 (×2), 316, 316, 316, 316, 320, 321, 322, 323, 326, 327, 330, 330, 332 (×2), 333, 333, 334, 334, 335, 335, 336, 336, 338, 338, 338, 339, 339, 340, 340, 341, 342, 346, 346, 350, 351, 352, 352, 355, 355, 355, 360, 361, 363, 366, 368, 369, 369, 371, 372, 374, 374, 376, 376, 382, 383, 385, 385, 391, 391, 394, 396, 407 and 410 cm⁻¹.", "On the zone's boundary, where a wave doubles the cell, the lowest mode at each point is 328i cm⁻¹ at q = (1/4, 0, 0), 317i cm⁻¹ at q = (1/4, 1/4, 0), 251i cm⁻¹ at q = (1/2, 0, 0), 42i cm⁻¹ at q = (1/4, 0, 1/2), 30 cm⁻¹ at q = (0, 0, 1/2), 73 cm⁻¹ at q = (1/4, 1/4, 1/2) and 81 cm⁻¹ at q = (1/2, 0, 1/2).", "The sums over the modes don't count as values, since they need every mode to be real. With every imaginary mode, which is 0.7% of all, taken as a real one of the same size, the sums over the zone give a mean frequency of 265 cm⁻¹, a zero-point energy of 49.2 meV per atom, and at 298 K an entropy of 22.7 and a heat capacity of 21.6 J/(K·mol of atoms).", "The forces are those of its calculated ferromagnetic order at 0 K.", "The dispersion's lines are in the reciprocal axes of the conventional cell, and run from Γ up to the wave that doubles the cell in which modes are counted, so each point also has the modes that are folded onto it. A point with * is interpolated, which is least sure for the lowest branches, and can make a real mode imaginary. The moments make some equivalent directions unlike. Each line is only one of those, and its indices don't say which. Only the lowest and the highest modes are listed, and … stands for the rest.", "The remaining notes are on the crystal's structure and ground state.", "DFT often gives a metal weak moments that the real one lacks, so this one's may not be real."], "on_the_method": {"known_error": "This calculation's forces are unsound, so the errors that the method had in our tests don't apply to it."}}, "run_times": {"this_property": ["r²SCAN single point, 53 runs (52 atoms, 64 k-points, spin-polarised): 1.7 to 14 min each on 16 vCPUs, summing to 8.3 h.", "r²SCAN single point, 159 runs (104 atoms, 32 k-points, spin-polarised): 8.3 to 35 min each on 32 vCPUs, summing to 44 h.", "phonopy, phonon spectrum and thermal properties from given force constants (52 atoms): 3 s on 4 vCPUs (AMD EPYC).", "phonopy, phonon density of states from given force constants (52 atoms): 2 s on 4 vCPUs (AMD EPYC).", "phonopy, phonon dispersion from given force constants (52 atoms): 2 s on 4 vCPUs (AMD EPYC).", "Together these used 1526 vCPU-hours."]}}